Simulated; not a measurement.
{"formula": "NaCl", "space_group": "Pm-3m", "property": "band gap", "method": {"name": "HSE06, without phonons or spin–orbit coupling, but for the values that name the coupling", "program": "dft"}, "notes": ["The remaining notes are on the crystal's structure and ground state.", "A real form can lie above another if it is made at high pressure or temperature. DFT can also misrank two forms, as r²SCAN puts rutile above anatase, and hcp Co above bcc."], "structure": {"cell": {"a": 3.461}, "sites": [["Na", "1a", 0, 0, 0], ["Cl", "1b", 0.5, 0.5, 0.5]], "relaxed_in": "r²SCAN", "starting_structure": "a calculated one from the Materials Project"}, "values": {"band_gap_eV": 5.43, "gap_type": "indirect", "valence_top_at": "M", "conduction_bottom_at": "Γ", "least_direct_gap_eV": 5.99, "least_direct_gap_at": "Γ", "band_gap_with_spin_orbit_eV": 5.43}, "measured": ["Measured on NaCl (Fm-3m): band gap 9.0 eV (approximate value).", "Measured on NaCl (Fm-3m): band gap 8.97 eV.", "Measured on NaCl (NaCl structure, Fm-3m): band gap 8.6 eV.", "Measured on NaCl (NaCl type, Fm-3m): band gap 8.5 eV.", "Measured on NaCl (Fm-3m): band gap 8.9 eV."], "ground_state": {"method": "r²SCAN", "program": "dft", "energy_above_hull_meV_per_atom": 160, "band_gap_eV": 4.91, "magnetic_order": "none"}, "notes_on_the_results": {"notes": ["Spin–orbit coupling doesn't change the gap in r²SCAN on this structure, and so is taken not to change HSE06's.", "The remaining notes are on the crystal's structure and ground state.", "The crystal lies 160 meV per atom above another structure of this formula, a measured one (COD 4300180) in space group Fm-3m."], "on_the_method": {"known_error": "In our tests on ten ionic halides to which it gave 4 to 6 eV, HSE06 was 1.1 to 2.6 eV narrower than the measured band gap."}}, "run_times": {"this_property": ["HSE06 single point (2 atoms, 128 k-points): 4 s on 16 vCPUs (Intel Xeon).", "r²SCAN+SOC single point with band energies (2 atoms, 256 k-points, with a search for the band edges over many further k-points): 7 s on 4 vCPUs (Intel Xeon).", "Together these used 92 vCPU-seconds.", "Of these, the runs added for a study of the band edges with spin–orbit coupling (methods run: r²SCAN+SOC) used 28 vCPU-seconds.", "A calculation may also rest on runs that weren't added for it."]}}